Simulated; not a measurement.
{"formula": "Ac2InSbO7", "space_group": "Imma", "property": "electric field gradients and quadrupole couplings", "method": {"name": "r²SCAN", "program": "dft", "known_error": "In our tests on 74 crystals, 83 quadrupole couplings of various elements lay typically 10% from the measured ones, and within 25% four times in five, though small ones can be far off."}, "notes": ["The gradients are for atoms at rest. Vzz is the tensor's principal value of largest size. A coupling is the size of eQVzz/h, for the isotope's tabulated quadrupole moment Q (Stone, IAEA, INDC(NDS)-0833, 2021). A site's number counts its element's sites in the structure's order.", "Spin–orbit coupling is left out, which can move the gradients at and beside In and Sb. In our tests it moved some heavy elements' by next to nothing, and Bi's in Bi₂Se₃ by over half.", "We haven't compared a gradient at Ac1 and Ac2 with measurement, so the known error doesn't cover it.", "The remaining notes are on the crystal's structure and ground state.", "The gap in r²SCAN is typically 20 to 30% too narrow, by our tests."], "caution": "Some of these results are doubtful; see the notes after them.", "values": {"sites": {"In": {"Vzz_1e21_V_per_m2": -9.91, "asymmetry": 0.42, "isotope": "115In", "quadrupole_coupling_size_MHz": 185, "highest_NQR_line_MHz": 30.4}, "Ac1": {"Vzz_1e21_V_per_m2": -33.1, "asymmetry": 0.49}, "Ac2": {"Vzz_1e21_V_per_m2": -39.9, "asymmetry": 0.45}, "Sb": {"Vzz_1e21_V_per_m2": 13.0, "asymmetry": 0.2, "Vzz_axis": "towards a neighbouring O", "isotope": "121Sb", "quadrupole_coupling_size_MHz": 170, "highest_NQR_line_MHz": 50.7}, "O1": {"Vzz_1e21_V_per_m2": 5.06, "asymmetry": 0.94, "isotope": "17O", "quadrupole_coupling_size_MHz": 3.13, "highest_NQR_line_MHz": 0.837}, "O2": {"Vzz_1e21_V_per_m2": 9.17, "asymmetry": 0.68, "isotope": "17O", "quadrupole_coupling_size_MHz": 5.67, "highest_NQR_line_MHz": 1.58}, "O3": {"Vzz_1e21_V_per_m2": 0.47, "asymmetry": 0.64, "isotope": "17O", "quadrupole_coupling_size_MHz": 0.289, "highest_NQR_line_MHz": 0.081}, "O4": {"Vzz_1e21_V_per_m2": 8.57, "asymmetry": 0.46, "isotope": "17O", "quadrupole_coupling_size_MHz": 5.31, "highest_NQR_line_MHz": 1.53}}}, "structure": {"cell": {"a": 7.692, "b": 7.804, "c": 10.987}, "sites": [["In", "4c", 0.25, 0.25, 0.25], ["Ac", "4a", 0, 0, 0], ["Ac", "4d", 0.25, 0.25, 0.75], ["Sb", "4b", 0, 0, 0.5], ["O", "4e", 0, 0.25, 0.1607], ["O", "4e", 0, 0.25, 0.5622], ["O", "4e", 0, 0.25, 0.8741], ["O", "16j", 0.1896, 0.0346, 0.3783]], "relaxed_in": "r²SCAN", "starting_structure": "a guess, made by putting other elements into another crystal's structure, and relaxing or resizing it with learned potentials"}, "ground_state": {"method": "r²SCAN", "program": "dft", "energy_above_hull_meV_per_atom": 0, "magnetic_order": "none"}, "notes_on_the_results": {"notes": ["By Löwdin's projections, Sb's p orbital along the axis of Vzz holds 0.58 electrons, and the two across it 0.59 each on average. These counts move charge from anions to cations, so they compare only between sites with like neighbours, and to about 0.03 electron. In our tests an imbalance of under 0.2 electron followed the gradient poorly.", "Where the asymmetry is near 1, Vzz's sign and axis say little."]}, "run_times": {"this_property": ["r²SCAN single point with electric field gradients (22 atoms, 5×5×5 k-mesh): 69 s on 4 vCPUs (Intel Xeon).", "r²SCAN single point (22 atoms, 5×5×5 k-mesh): 86 s on 4 vCPUs (Intel Xeon).", "Together these used 10 vCPU-minutes."]}}